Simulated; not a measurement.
{"formula": "C18H14OS2", "space_group": "P-1", "property": "spin–orbit splittings at the band edges", "method": {"name": "r²SCAN with spin–orbit coupling", "program": "dft", "known_error": "In our tests on 11 semiconductors with no atom heavier than tellurium, r²SCAN's split-off energies were typically 5% under the measured ones (in Carrier and Wei, arXiv:cond-mat/0403409), while its gaps are usually too narrow, and its spin splittings have had only one test against measurement (Sakano et al., arXiv:1205.3005)."}, "notes": ["The bands, and so the gap, were made self-consistent with spin–orbit coupling, with no atom moved.", "The crystal has an inversion, which with time reversal keeps every level twofold, so no band's spins are split.", "Coordinates of k are in the reciprocal axes of the conventional cell.", "The remaining notes are on the crystal's structure and ground state.", "In a crystal of molecules, the gap in r²SCAN+rVV10 was typically 35 to 45% narrower than by G₀W₀ in our tests."], "structure": {"cell": {"a": 9.321, "b": 9.677, "c": 10.172, "alpha": 63.68, "beta": 65.28, "gamma": 62.19}, "sites": [["C", "2i", 0.0316, 0.0032, 0.2643], ["C", "2i", 0.032, 0.161, 0.1751], ["C", "2i", 0.0671, 0.7223, 0.9384], ["C", "2i", 0.0627, 0.4774, 0.6572], ["C", "2i", 0.0619, 0.084, 0.7279], ["C", "2i", 0.0894, 0.3136, 0.6919], ["C", "2i", 0.1465, 0.1987, 0.1999], ["C", "2i", 0.1868, 0.5107, 0.6681], ["C", "2i", 0.2301, 0.0741, 0.3044], ["C", "2i", 0.2161, 0.0364, 0.7507], ["C", "2i", 0.2323, 0.1849, 0.7333], ["C", "2i", 0.3296, 0.3844, 0.7121], ["C", "2i", 0.3506, 0.8773, 0.7607], ["C", "2i", 0.3542, 0.2208, 0.7451], ["C", "2i", 0.4059, 0.8155, 0.0086], ["C", "2i", 0.422, 0.3709, 0.3046], ["C", "2i", 0.4301, 0.363, 0.1705], ["C", "2i", 0.4412, 0.7793, 0.8676], ["H", "2i", 0.0024, 0.6378, 0.026], ["H", "2i", 0.0489, 0.4258, 0.3754], ["H", "2i", 0.0842, 0.7868, 0.9927], ["H", "2i", 0.1666, 0.3153, 0.1402], ["H", "2i", 0.1928, 0.6495, 0.885], ["H", "2i", 0.1717, 0.6369, 0.6431], ["H", "2i", 0.3233, 0.0725, 0.3424], ["H", "2i", 0.3008, 0.9299, 1.0156], ["H", "2i", 0.3362, 0.4638, 0.3602], ["H", "2i", 0.3747, 0.7169, 0.1103], ["H", "2i", 0.3473, 0.4572, 0.0994], ["H", "2i", 0.4227, 0.4158, 0.7199], ["H", "2i", 0.4651, 0.1237, 0.7785], ["H", "2i", 0.4839, 0.1746, 0.9874], ["O", "2i", 0.016, 0.7471, 0.3092], ["S", "2i", 0.1737, 0.9054, 0.3731], ["S", "2i", 0.4273, 0.7952, 0.6141]], "relaxed_in": "r²SCAN+rVV10", "starting_structure": "a measured one from the Crystallography Open Database"}, "values": {"r²SCAN_gap_without_the_coupling_eV": 2.61, "r²SCAN_gap_with_the_coupling_eV": 2.61, "valence_top_at": "zone-boundary point k = (0.5, 0, 0.5)", "conduction_bottom_at": "zone-boundary point k = (0.5, 0.5, 0.5)", "valence_spin_splitting_meV": 0, "valence_spin_splitting_coefficient_α_eV_Å": 0, "conduction_spin_splitting_meV": 0, "conduction_spin_splitting_coefficient_α_eV_Å": 0}, "ground_state": {"method": "r²SCAN+rVV10", "program": "dft", "energy_above_hull_meV_per_atom": 181, "magnetic_order": "none"}, "notes_on_the_results": {"notes": ["Without the coupling, neither edge is a threefold level that lies clear of the other bands, so no split-off energy is given.", "The remaining notes are on the crystal's structure and ground state.", "Its volume ends 7% smaller than in the measured structure from which it began. The calculation leaves out thermal and zero-point expansion."]}, "run_times": {"this_property": ["r²SCAN single point, 2 runs (70 atoms): 8 s (3×3×3 k-mesh) and 40 s (60 k-points) on 16 vCPUs.", "r²SCAN single point with band energies, 3 runs (70 atoms, 3×3×3 k-mesh): from 37 s (bands at 47 k-points) to 60 s (bands at 98 k-points) on 16 vCPUs, summing to 2.3 min.", "r²SCAN+SOC single point with band energies (70 atoms, 3×3×3 k-mesh, with a search for the band edges over many further k-points): 37 s on 16 vCPUs (Intel Xeon).", "Together these used 59 vCPU-minutes."]}}